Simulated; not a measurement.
{"formula": "MgTi2O5", "space_group": "Cmcm", "property": "point defect", "of": {"defect": "Ni on Mg's site"}, "method": {"name": "HSE06 supercell at one k-point, with the atoms held where r²SCAN left them after a search in PBEsol, and corrected for its size", "program": "VASP 6.6.1, with our DFT code for the band gap and the permittivities, and pydefect 0.10.1 for the correction", "known_error": "Twelve levels of V to Ni in five semiconductors, none an oxide or halide, lay 0.2 eV too near the valence band on average and up to 0.75."}, "notes": ["Charges from +4 to −2 were calculated, in a supercell of 80 atoms whose images lie 9.7 Å apart. There, at one mean-value k-point, away from Γ, VASP relaxed 35 defect structures with PBEsol, and then, with r²SCAN, the best at each charge that the defect held. A relaxation stops, often at its first step in the second functional, once it is predicted to gain under 4 meV more in the first or 8 meV in the second, and that gain is counted. One that runs out of steps may have up to 50 meV left. The size correction (after Kumagai and Oba) uses a static permittivity of 19 to 27 by axis.", "Where Ni has a partly filled d or f shell, its levels are less sure, since its structures and spins are r²SCAN's, and a hybrid too can misplace such a shell.", "An electron that might trap itself beside it wasn't sought. Only the nearest neighbours are listed, so longer bonds may be left out.", "In such a compound of Ti, HSE06's gap may be too wide as well as too narrow, and the levels' depths err with it.", "The remaining notes are on the crystal's structure and ground state.", "In a wide-gap oxide of Ti, V, Nb, Ta, Mo or W, the gap in r²SCAN is typically 0 to 15% below the measured edge of absorption, by our tests."], "caution": "Some of these results are doubtful; see the notes after them.", "structure": {"cell": {"a": 3.729, "b": 9.725, "c": 10.015}, "sites": [["Mg", "4c", 0, 0.196, 0.25], ["Ti", "8f", 0, 0.1328, 0.5672], ["O", "4c", 0, 0.7832, 0.25], ["O", "8f", 0, 0.0465, 0.113], ["O", "8f", 0, 0.3137, 0.0623]], "relaxed_in": "r²SCAN", "starting_structure": "a calculated one from the Materials Project"}, "values": {"host_band_gap_eV": 4.48, "stable_charges": [2, 1, 0], "transition_levels": [{"charges": "+2/+1", "above_valence_band_eV": 0.37, "below_conduction_band_eV": 4.12}, {"charges": "+1/0", "above_valence_band_eV": 1.41, "below_conduction_band_eV": 3.07}]}, "ground_state": {"method": "r²SCAN", "program": "our DFT code", "energy_above_hull_meV_per_atom": 0, "magnetic_order": "none"}, "notes_on_the_results": {"notes": ["VASP then ran HSE06 on five of the defect's structures and on the perfect cell, with the atoms held. Those are the states that were stable in r²SCAN or might become so, and the hybrid hasn't tested any other charge. The valence-band top is the perfect cell's highest level, moved by r²SCAN's step from its k-point to the true top, and the gap of 4.5 eV is HSE06's by our DFT code.", "As the Fermi level rises through the gap, the defect's charge goes from +2 to +1, then 0. (+2/+1) lies 0.37 eV above the valence-band top and 4.12 eV below the conduction-band bottom. (+1/0) lies 1.41 eV above the valence-band top and 3.07 eV below the conduction-band bottom. No negative state was found to be stable in the gap.", "Counting from the valence-band top, the study from r²SCAN's energies, in the same gap, has (+3/+2) at 0.44 eV; (+2/+1) at 1.02 eV; (+1/0) at 1.76 eV; (0/−2) unsettled at 4.47 eV.", "At a charge of 0, with two unpaired electrons and 88% of the atoms' spin on one Ni, it has 6 O at 1.97 to 2.19 Å, where Mg had 6 O at 2.00 to 2.20 Å. At a charge of +1, with three unpaired electrons and 70% of the atoms' spin on one Ni, it has 6 O at 1.90 to 2.20 Å, where Mg had 6 O at 2.00 to 2.20 Å. At a charge of +2, it has 6 O at 1.89 to 1.94 Å, where Mg had 6 O at 2.00 to 2.20 Å.", "At a charge of +3, HSE06 leaves a force of 0.7 eV/Å, net of any in the perfect cell, on an atom of a localised state that misses being stable by 0.06 eV, so that state might gain up to some tenths of an eV by relaxing."]}, "run_times": {"this_property": ["Our DFT code, r²SCAN single point (16 atoms, 48 k-points): 5 s on 4 vCPUs (AMD EPYC).", "Our DFT code, HSE06 single point with band energies (16 atoms, 30 k-points, bands at 3 k-points): 40 s on 16 vCPUs (AMD EPYC).", "Our DFT code, r²SCAN single point with band energies (16 atoms, 108 k-points, bands at 4 k-points): 7 s on 4 vCPUs (AMD EPYC).", "Our DFT code, r²SCAN DFPT Γ-point phonons, permittivity and Born charges with their ground state (16 atoms, 48 k-points, further k-points of its own for the field's response): 28 s on 16 vCPUs (AMD EPYC).", "pydefect, finite-size charge corrections, 44 runs: 2 to 3 s each on 4 vCPUs (AMD EPYC), summing to 1.7 min.", "Its runs, timed or not, include those on the perfect crystal, and the semilocal search for the defect's structures."]}}